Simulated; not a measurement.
{"formula": "Y4SbTe2Se", "space_group": "P2/m", "property": "orbital make-up of the electronic states", "method": {"name": "r²SCAN+rVV10, with Löwdin's projections of the states", "program": "our DFT code", "known_error": "In our tests on 61 crystals, our DFT code and VASP agreed within 0.05 eV on a centre and 1 point on a share nine times in ten, but another choice of orbitals often changes a share by 10 to 60% of itself, and typically moves a centre by 0.1 eV, or by 0.3 for an early metal's d and 0.7 for a metal's p."}, "notes": ["Our DFT code projects the states on free atoms' orbitals, made orthogonal by Löwdin's method, and our own script averages over energy, so counts and shares are approximate.", "A shell's centre is the mean energy of the middle 80% of its filled states, over all its element's atoms, and its marks are the means around their 10% and 90% points. Its count includes its share of the bonds, so a formally empty shell has one too.", "Energies are from the Fermi level, and states are counted down to −17 eV. A shell may have gaps between its marks, so its centre is a mean and needn't be a level. Weight in a distant band can pull a mark far out, and the centre too.", "Densities of states are of both spins, and are converged to about 5%, except beside narrow peaks and in dips. Those at the Fermi level are averaged over about 0.1 eV, so beside a steep edge they take in its tail.", "The rest of the states lies in shells that aren't named, such as most elements' outer s, or in no orbital, as between the atoms. Most metals' empty p shells aren't projected on, so their neighbours' counts and shares take in part of that weight.", "The d shell of Y is wide enough to take in part of the neighbours' states, so its weight in the filled states and at the Fermi level can be too high.", "These states are calculated without spin–orbit coupling, which would split Sb 5p, Se 4p and Te 5p."], "values": {"filled_shells": {"Y 4d": {"electrons_per_atom": 2.2, "centre_eV": -3.39, "lower_mark_eV": null, "upper_mark_eV": -0.3}, "Sb 5s": {"electrons_per_atom": 1.5, "centre_eV": -10.2, "lower_mark_eV": -10.4, "upper_mark_eV": -9.4}, "Sb 5p": {"electrons_per_atom": 3.9, "centre_eV": -3.23, "lower_mark_eV": -4.8, "upper_mark_eV": -2.4}, "Te 5s": {"electrons_per_atom": 1.6, "centre_eV": -12.74, "lower_mark_eV": -13.1, "upper_mark_eV": -12.2}, "Te 5p": {"electrons_per_atom": 4.6, "centre_eV": -4.37, "lower_mark_eV": -5.7, "upper_mark_eV": -3.1}, "Se 4p": {"electrons_per_atom": 4.6, "centre_eV": -5.28, "lower_mark_eV": -6.0, "upper_mark_eV": -4.2}}, "states_at_the_fermi_level_per_eV_per_atom": 0.43, "mean_states_per_eV_per_atom_in_ranges_from_the_fermi_level": {"−1.5 to 0 eV": 0.25, "−0.3 to 0 eV": 0.36, "0 to 0.3 eV": 0.45, "0 to 1.5 eV": 0.71}, "shares_at_the_fermi_level_percent": {"Y 4d": 84, "Te 5p": 5, "Sb 5p": 2, "Se 4p": 1, "the rest": 7}, "states_at_the_fermi_level_per_eV_per_atom_of_its_element": {"Y 4d": 0.73, "Sb 5s": 0.006, "Sb 5p": 0.078, "Te 5s": 0.005, "Te 5p": 0.083, "Se 4p": 0.041}}, "structure": {"cell": {"a": 7.39, "b": 4.265, "c": 7.484, "beta": 109.34}, "sites": [["Y", "2m", 0.269, 0, 0.7759], ["Y", "2n", 0.2551, 0.5, 0.2312], ["Sb", "1a", 0, 0, 0], ["Te", "1f", 0, 0.5, 0.5], ["Te", "1g", 0.5, 0, 0.5], ["Se", "1e", 0.5, 0.5, 0]], "relaxed_in": "r²SCAN+rVV10", "starting_structure": "a calculated one from the Alexandria database"}, "ground_state": {"method": "r²SCAN+rVV10", "program": "our DFT code", "energy_above_hull_meV_per_atom": 33, "magnetic_order": "none"}, "notes_on_the_results": {"notes": ["Part of Y 4d lies far down, among the s bands, which pull its lower mark down to −9.0 eV, so that isn't given as a value.", "Within 1.5 eV of the Fermi level the density of states, per eV and atom and averaged over about 0.1 eV, is highest (1.14) at the upper end of that range. Within 1.5 eV of the Fermi level it is lowest (0.047) at the lower end of that range."]}, "run_times": {"this_property": ["Our DFT code, r²SCAN+rVV10 single point with density of states (8 atoms, 200 k-points, 1,600-point k-mesh for the density of states): 48 s on 16 vCPUs (AMD EPYC)."]}}